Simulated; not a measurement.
{"formula": "GeSi", "space_group": "F-43m", "property": "point defect", "of": {"defect": "interstitial H"}, "method": {"name": "r²SCAN supercell at one k-point, searched from several starting structures in PBEsol, corrected for its size, and set against HSE06's band edges", "program": "VASP 6.6.1, with our DFT code for the band edges and the permittivity, and pydefect 0.10.1 for the correction", "known_error": "Hydrogen's levels were 0.07 eV from measured ones on average in eight semiconductors; formation energies were 0.5 eV off for Schottky and Frenkel pairs, nearly all in halides, and a like calculation of neutral oxygen vacancies was 0.8 eV off."}, "notes": ["H₂ is taken as no richer than at 1000 K and 1 bar, and all else is at 0 K.", "Only the nearest neighbours are listed, so longer bonds may be left out."], "caution": "Some of these results are doubtful; see the notes after them.", "structure": {"cell": {"a": 5.545}, "sites": [["Ge", "4a", 0, 0, 0], ["Si", "4c", 0.25, 0.25, 0.25]], "relaxed_in": "r²SCAN", "starting_structure": "a calculated one from the Materials Project"}, "values": {"host_band_gap_eV": 1.1, "stable_charges": [1, -1], "transition_levels": [{"charges": "+1/-1", "above_valence_band_eV": 0.49, "below_conduction_band_eV": 0.61}], "formation_energy_with_fermi_level_at_valence_band_top_eV": {"+1": 1.7, "0": 2.45, "-1": 2.67}, "formation_energy_with_fermi_level_in_mid_gap_eV": 2.12, "growth_for_these_energies": {"favours_the_defect": "most", "chemical_potentials_from_elements_at_0_K_eV": {"H": -0.71}, "in_equilibrium_with": ["H₂ gas at 1000 K and 1 bar"]}, "capture_of_a_carrier": {"charge_before": 0, "captures": "hole", "zero_phonon_line_eV": 0.75, "relaxation_energy_eV": 0.1, "mean_phonon_energy_meV": 41, "huang_rhys_factor": 2.5, "classical_barrier_to_nonradiative_capture_eV": 1.02, "emission_peak_if_radiative_eV": 0.65, "emission_width_at_300_K_eV": 0.19}}, "ground_state": {"method": "r²SCAN", "program": "our DFT code", "energy_above_hull_meV_per_atom": 13, "magnetic_order": "none"}, "notes_on_the_results": {"notes": ["Charges from +1 to −1 were calculated, in a supercell of 54 atoms whose images lie 11.8 Å apart. There, at one mean-value k-point, away from Γ, VASP relaxed 13 defect structures with PBEsol, and then, with r²SCAN, the best at each charge that the defect held. A relaxation stops, often at its first step in the second functional, once it is predicted to gain under 4 meV more in the first or 8 meV in the second, and that gain is counted. One that runs out of steps may have up to 50 meV left. The size correction (after Kumagai and Oba) uses a static permittivity of 13.0.", "Aligned by the mean electrostatic potential, HSE06's valence-band top lies 0.20 eV below r²SCAN's, and its conduction-band bottom 0.13 eV above r²SCAN's, whose gap is 0.78 eV with the supercell's settings. Unless it is said below, a deep level stays put while those edges move, so its depth changes by that edge's shift.", "The level (+1/−1) takes more than one electron at once (negative U), and there the charge 0 lies 0.26 eV higher.", "At a charge of +1, it has 1 Si at 1.53 Å and 1 Ge at 1.67 Å. At a charge of −1, it has 1 Si at 1.60 Å.", "At a charge of 0 the defect can capture a hole from the valence-band top, which frees 0.75 eV. The atoms then move, by 1.0 amu^½ Å in mass-weighted distance, and give 0.10 eV to phonons, so the emission peaks at 0.65 eV. By the forces that set off that motion, the phonons' mean energy is 41 meV, and so the Huang–Rhys factor is 2.5. That makes the band 0.15 eV wide at half its height in the cold, and 0.19 eV at 300 K. The two states' parabolas cross 1.0 eV up, which is the classical barrier to capture without light. Any error in HSE06's gap passes into these energies. This capture is at the level (+1/0), 0.75 eV above the valence-band top and 0.35 eV below the conduction-band bottom. That isn't among the levels above, since the state at a charge of 0 misses being stable by 0.26 eV where it comes nearest. In that state, with one unpaired electron and 67% of the atoms' spin on one Ge and one Si, it has 1 Si at 1.56 Å and 1 Ge at 1.70 Å. Stiff modes rule the phonons' mean energy, so the Huang–Rhys factor is a lower bound. In our tests in GaN, this method's emission peaks were 0.15 to 0.9 eV too low.", "Another form of this crystal is 5 meV per atom lower, so this one may be unstable to a distortion that this supercell can't hold.", "The remaining notes are on the crystal's structure and ground state.", "At its size, the gap in r²SCAN is typically 20 to 40% too narrow, by our tests, and can be under half the real one."]}, "run_times": {"this_property": ["Our DFT code, r²SCAN single point (2 atoms, 6×6×6 k-mesh): 2 s on 4 vCPUs (AMD EPYC 9R05).", "Our DFT code, HSE06 single point with band energies (2 atoms, 7×7×7 k-mesh, bands at 2 k-points): 6 s on 16 vCPUs (AMD EPYC).", "Our DFT code, r²SCAN single point with band energies (2 atoms, 432 k-points, bands at 4 k-points): 3 s on 4 vCPUs (Intel Xeon 6975P-C).", "Our DFT code, r²SCAN DFPT Γ-point phonons, permittivity and Born charges with their ground state (2 atoms, 7×7×7 k-mesh, 10×10×10 k-mesh for the density and further k-points of its own for the field's response): 12 s on 4 vCPUs (Intel Xeon 6975P-C).", "pydefect, finite-size charge corrections, 15 runs: 2 to 3 s each on 4 vCPUs, summing to 31 s.", "Its runs, timed or not, include those on the perfect crystal, and any on an element, but not those behind its hull of competing phases."]}}